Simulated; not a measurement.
{"formula": "TlPbFeBr5", "space_group": "C2/c", "property": "relaxed structure and formation energy", "method": {"name": "r²SCAN+U+rVV10 (U = 2.5 eV on Fe)", "program": "dft", "known_error": "On oxides and halides with a U in our tests, it missed measured formation enthalpies by 0.03 eV per atom and volumes by 2% on average. Its competing phases and elements may have used any of our builds. Put on one zero, their energies agreed within 0.13 meV per atom in nine of ten, but about one magnetic run in fifty ended in another state."}, "notes": ["A learned potential took the relaxation's first steps, and DFT finished it. No distortion of lower symmetry was looked for, except any that an order of spins or orbitals brings, so the crystal may be unstable against one.", "The values with spin–orbit coupling rest on a further run, with no atom moved and the spins started along c. All the others leave it out. In our tests on four compounds of Pb, formation energies lay 0.12 eV per atom below measured enthalpies on average without the coupling, and 0.03 below with it.", "The hull is built from a list of measured and predicted phases of these elements, in the same method. Most of those were relaxed by a learned potential and then loosely by DFT, which in a few left the potential's cell as it was.", "The energies of the metals with a U, and of O₂, F₂ and Cl₂, each have a shift that is fitted to measured formation enthalpies.", "A label such as Br1 counts that element's sites, in the structure's order.", "The formation energy is relative to hcp Tl, fcc Pb, Fe's fitted energy and solid Br₂.", "Our list of phases has no other structure of this formula, so none was compared.", "In our tests on five chlorides and bromides, the gap in r²SCAN with a U was up to 1.5 eV too narrow.", "With spin–orbit coupling a gap in r²SCAN+U+rVV10 is usually too narrow, so it needn't be nearer the real one than the gap without.", "r²SCAN+U+rVV10 can choose the wrong magnetic order, or give one to a crystal that really has none."], "caution": "Some of these results are doubtful; see the notes after them.", "structure": {"cell": {"a": 9.289, "b": 12.932, "c": 10.151, "beta": 113.3}, "sites": [["Tl", "4e", 0, 0.3568, 0.25], ["Pb", "4a", 0, 0, 0], ["Fe", "4e", 0, 0.6802, 0.25], ["Br", "4e", 0, 0.1107, 0.25], ["Br", "8f", 0.1302, 0.2091, 0.6332], ["Br", "8f", 0.1662, 0.4309, 0.9515]], "relaxed_in": "r²SCAN+U+rVV10 (U = 2.5 eV on Fe)", "before_relaxation": {"source": "a calculated one from the Alexandria database", "space_group": "C2/c", "cell": {"a": 9.662, "b": 12.868, "c": 10.689, "beta": 114.29}, "sites": [["Tl", "4e", 0, 0.3518, 0.25], ["Pb", "4a", 0, 0, 0], ["Fe", "4e", 0, 0.6833, 0.25], ["Br", "4e", 0, 0.101, 0.25], ["Br", "8f", 0.1274, 0.2102, 0.6401], ["Br", "8f", 0.1683, 0.4302, 0.9337]]}}, "values": {"formation_energy_eV_per_atom": -0.878, "energy_above_hull_meV_per_atom": 88, "band_gap_eV": 2.69, "gap_is_direct": false, "least_direct_gap_eV": 2.79, "density_g_per_cm3": 5.14, "volume_Å3_per_atom": 35.0, "magnetic_order": "antiferromagnetic", "kind_of_order_is_decided_in_this_method": true, "net_moment_μB_per_formula_unit": 0.0, "formation_energy_with_spin_orbit_eV_per_atom": -0.819, "band_gap_with_spin_orbit_eV": 2.58, "dimensions_of_bonding": 3, "is_polar": false, "nearest_neighbours_Å": {"Fe–Br": 2.46, "Pb–Br": 2.91, "Tl–Br": 3.18}, "neighbours": {"Tl": "5 Br (1 at 3.18, 2 at 3.27 and 2 at 3.41 Å) [4 more Br at 4.02 to 4.06 Å]", "Pb": "6 Br (2 at 2.91, 2 at 3.05 and 2 at 3.07 Å) [PbBr₆ octahedron, angles 79 to 101°]", "Fe": "4 Br (2 at 2.46 and 2 at 2.48 Å) [FeBr₄ tetrahedron, angles 102 to 118°]", "Br1": "2 Pb at 2.91 Å and 1 Tl at 3.18 Å", "Br2": "1 Fe at 2.46 Å, 1 Pb at 3.05 Å and 1 Tl at 3.27 Å", "Br3": "1 Fe at 2.48 Å, 1 Pb at 3.07 Å and 1 Tl at 3.41 Å"}, "lowest_mixture_of_other_formulas": [{"formula": "TlPb2Br5", "space_group": "P2_1/c", "share_of_atoms": 0.5, "formation_energy_eV_per_atom": -1.051, "structure_is_from": "the Materials Project"}, {"formula": "TlFeBr3", "space_group": "Pnma", "share_of_atoms": 0.312, "formation_energy_eV_per_atom": -0.907, "structure_is_from": "the Materials Project"}, {"formula": "FeBr2", "space_group": "P-3m1", "share_of_atoms": 0.188, "formation_energy_eV_per_atom": -0.838, "structure_is_from": "the Materials Project"}], "energy_above_that_mixture_meV_per_atom": 88}, "notes_on_the_results": {"notes": ["The lowest orders that were compared lie within 1 meV per magnetic atom of each other, so in this method the crystal would order only below about 10 K, if at all, unless other pairs of spins couple more strongly.", "Through its 5 Br, Tl shares edges with 2 Pb and 1 Fe, and corners with 2 Pb and 2 Fe. Through its 6 Br, Pb shares edges with 2 Tl, and corners with 2 Tl, 2 Pb (Pb–Br–Pb 121°) and 4 Fe. Through its 4 Br, Fe shares an edge with 1 Tl, and corners with 2 Tl and 4 Pb.", "Occupations of the d shells' natural orbitals, out of 1 for each spin, with U = 2.5 eV on Fe: Fe, majority 1.00 × 5 and minority 0.99, 0.12, 0.08, 0.06, 0.05.", "The electrons with a U may settle in several states, and this is the lowest that a search found in this cell.", "The band gap is indirect, from the zone-boundary point k = (0, 1, 0) to Γ. The least direct gap lies at the zone-boundary point k = (0, 1, 0). Here k is in the reciprocal axes of the conventional cell."]}, "run_times": {"relaxation_and_ground_state": ["The learned potential PET-OMat, first guess at the structure, which DFT may not use (16 atoms): 9 s on 4 vCPUs (Intel Xeon).", "r²SCAN+U+rVV10 single point, 10 runs (spin-polarised): from 13 s (16 atoms, 18 k-points) to 34 s (32 atoms, 8 k-points, light settings) on 16 vCPUs, summing to 3.3 min.", "r²SCAN+U+rVV10 single point, 8 runs (16 atoms, light settings): from 15 s (16 k-points) to 38 s (12 k-points, spin-polarised) on 4 vCPUs (Intel Xeon), summing to 3.3 min.", "r²SCAN+U+rVV10 search for the lowest filling of the orbitals, 2 runs (16 atoms, 9 k-points, spin-polarised, light settings): 62 s to 4.3 min each on 4 vCPUs (Intel Xeon).", "r²SCAN+U+rVV10 relaxation, 3 runs (16 atoms, spin-polarised): from 45 s (84 k-points, 2 steps) to 56 s (18 k-points, 8 steps) on 16 vCPUs (Intel Xeon), summing to 2.5 min.", "r²SCAN+U+rVV10 single point with band energies, 4 runs (16 atoms, spin-polarised): from 22 s (16 k-points, bands at 10 k-points) to 68 s (84 k-points, bands at 33 k-points) on 16 vCPUs (Intel Xeon), summing to 2.9 min.", "r²SCAN+U+rVV10+SOC single point with band energies, 2 runs (16 atoms, 16 k-points): 59 s (bands at 10 k-points) and 1.8 min (with a search for the band edges over many further k-points) on 16 vCPUs (Intel Xeon).", "Together these used 3.7 vCPU-hours."]}}